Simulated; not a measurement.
{"formula": "BaPd4Bi2", "space_group": "I4/mcm", "property": "electric field gradients and quadrupole couplings", "method": {"name": "r²SCAN", "program": "our DFT code", "known_error": "In our tests on 74 crystals, 83 quadrupole couplings of various elements lay typically 10% from the measured ones, and within 25% four times in five, though small ones can be far off."}, "notes": ["The gradients are for atoms at rest. Vzz is the tensor's principal value of largest size. A coupling is the size of eQVzz/h, for the isotope's tabulated quadrupole moment Q (Stone, IAEA, INDC(NDS)-0833, 2021, and for Bi arXiv:2503.19488). The gradients are calculated with harder PAW data than usual, which can change the gradients at elements other than Bi by about a tenth.", "Spin–orbit coupling is left out, which can move the gradients at and beside Bi. In our tests it moved some heavy elements' by next to nothing, and Bi's in Bi₂Se₃ by over half.", "The gradient at Pd is what is left of large parts that cancel. In our repeats of gradients over 0.3 × 10²¹ V/m² that passed our other checks, our DFT code's and VASP's sizes differed by over a quarter at 3 of 36 sites of Pd and 12 of 55 of Pt."], "caution": "Some of these results are doubtful; see the notes after them.", "structure": {"cell": {"a": 8.557, "c": 8.573}, "sites": [["Ba", "4a", 0, 0, 0.25], ["Pd", "16l", 0.1442, 0.6442, 0.1652], ["Bi", "8h", 0.3473, 0.8473, 0]], "relaxed_in": "r²SCAN", "starting_structure": "a calculated one from the Alexandria database"}, "values": {"sites": {"Ba": {"Vzz_1e21_V_per_m2": 18.3, "asymmetry": 0.0, "isotope": "137Ba", "quadrupole_coupling_size_MHz": 104, "highest_NQR_line_MHz": 52.2}, "Pd": {"Vzz_1e21_V_per_m2": 3.3, "asymmetry": 0.55, "isotope": "105Pd", "quadrupole_coupling_size_MHz": 52.6, "highest_NQR_line_MHz": 15.0}, "Bi": {"Vzz_1e21_V_per_m2": 14.7, "asymmetry": 0.99, "isotope": "209Bi", "quadrupole_coupling_size_MHz": 150, "highest_NQR_line_MHz": 22.9}}}, "ground_state": {"method": "r²SCAN", "program": "our DFT code", "energy_above_hull_meV_per_atom": 13, "magnetic_order": "none"}, "notes_on_the_results": {"notes": ["At Bi, a coarser mesh of k-points changes the gradient by 8%.", "By Löwdin's projections, Bi's p orbital along the axis of Vzz holds 1.05 electrons, and the two across it 1.14 each on average. These counts move charge from anions to cations, so they compare only between sites with like neighbours, and to about 0.03 electron. In our tests an imbalance of under 0.2 electron followed the gradient poorly.", "At Ba and Pd, a coarser mesh of k-points may change the gradient by up to a quarter, or by 0.04 × 10²¹ V/m² where it is small.", "Where the asymmetry is near 1, Vzz's sign and axis say little."]}, "run_times": {"this_property": ["Our DFT code, r²SCAN single point with electric field gradients (14 atoms, 9×9×9 k-mesh, 800 eV cutoff): 47 s on 16 vCPUs (AMD EPYC).", "Our DFT code, r²SCAN single point with electric field gradients (14 atoms, 256 k-points, 800 eV cutoff): 75 s on 4 vCPUs (AMD EPYC).", "Our DFT code, r²SCAN single point (14 atoms, 256 k-points): 44 s on 4 vCPUs (AMD EPYC).", "Together these used 20 vCPU-minutes."]}}